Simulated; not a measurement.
{"formula": "ErAu", "space_group": "Pm-3m", "property": "relaxed structure and formation energy", "method": {"name": "r²SCAN", "program": "our DFT code", "known_error": "On compounds of trivalent lanthanides with 4f in the core in our tests, it missed measured volumes by 1.5% and five formation enthalpies by 0.1 eV per atom on average. Its competing phases and elements may have used one too. Put on one zero, their energies agreed within 0.13 meV per atom in nine of ten, but about one magnetic run in fifty ended in another state."}, "notes": ["A learned potential took the relaxation's first steps, and DFT finished it. No distortion of lower symmetry was looked for, except any that an order of spins or orbitals brings, so the crystal may be unstable against one.", "The values with spin–orbit coupling rest on a further run, with no atom moved. All the others leave it out. The coupling's change in the states at the Fermi level is from a coarse mesh of k-points, which in our tests left it up to 0.06 per eV per atom off.", "The hull is built from a list of measured and predicted phases of these elements, in the same method. Most of those were relaxed by a learned potential and then loosely by DFT, which in a few left the potential's cell as it was.", "The states at the Fermi level are averaged over about 0.1 eV.", "A real form can lie above another if it is made at high pressure or temperature. DFT can also misrank two forms, as r²SCAN puts rutile above anatase, and hcp Co above bcc.", "Er is calculated as trivalent, with its 4f electrons held in the core, so their moment and levels are left out. Its PAW file is pslibrary's, regenerated with an added f projector that was set by agreement with VASP.", "Its values with spin–orbit coupling are our DFT code's without it, plus the changes that VASP finds in r²SCAN, since our DFT code can't add it with our PAW files that hold 4f electrons in the core."], "values": {"formation_energy_eV_per_atom": -0.957, "energy_above_hull_meV_per_atom": 32, "band_gap_eV": 0.0, "states_at_fermi_level_per_eV_per_atom": 0.46, "unenhanced_sommerfeld_coefficient_mJ_per_K2_per_mol_of_atoms": 1.08, "density_g_per_cm3": 13.67, "volume_Å3_per_atom": 22.12, "magnetic_order_without_4f_moments": "none", "formation_energy_with_spin_orbit_eV_per_atom": -0.96, "band_gap_with_spin_orbit_eV": 0.0, "states_at_fermi_level_with_spin_orbit_per_eV_per_atom": 0.46, "dimensions_of_bonding": 3, "is_polar": false, "nearest_neighbours_Å": {"Er–Au": 3.06}, "neighbours": {"Er": "8 Au at 3.06 Å and 6 Er at 3.54 Å", "Au": "8 Er at 3.06 Å and 6 Au at 3.54 Å"}, "lowest_mixture_of_other_formulas": [{"formula": "Er3Au4", "space_group": "R-3", "share_of_atoms": 0.7, "formation_energy_eV_per_atom": -0.961, "structure_is_by_analogy": true}, {"formula": "Er2Au", "space_group": "Pnma", "share_of_atoms": 0.3, "formation_energy_eV_per_atom": -0.74, "structure_is_from": "the Materials Project"}], "energy_above_that_mixture_meV_per_atom": -62}, "measured": ["Measured at an unlisted temperature: a = 3.535 Å (McMasters et al., Journal of the Less Common Metals, 1971; COD 1510124). The relaxed volume is 0.2% larger.", "The measured melting point is 1983 K (assessed by the Alloy Phase Diagram Program).", "Measured: volume 21.94 Å³/atom (diffraction).", "Measured: volume 22.08 Å³/atom (diffraction)."], "structure": {"cell": {"a": 3.537}, "sites": [["Er", "1a", 0, 0, 0], ["Au", "1b", 0.5, 0.5, 0.5]], "relaxed_in": "r²SCAN", "before_relaxation": {"source": "a measured one from the Crystallography Open Database", "space_group": "Pm-3m", "cell": {"a": 3.535}, "sites": [["Er", "1a", 0, 0, 0], ["Au", "1b", 0.5, 0.5, 0.5]]}}, "notes_on_the_results": {"notes": ["The formation energy is relative to hcp Er (with weak ferromagnetic 5d moments in r²SCAN; another order or stacking of that metal may lie slightly lower) and fcc Au.", "The crystal lies 32 meV per atom above another structure of this formula, one from the Materials Project in space group Cmcm. That structure has a formation energy of −0.989 eV per atom and 22.8 Å³ per atom, and is listed with 4 atoms in its primitive cell. On its own mesh of k-points, that structure's gap is zero in r²SCAN. The Materials Project or the COD lists a sample in that space group.", "The relaxed crystal is itself among the listed phases, one from the Materials Project, and the Materials Project or the COD lists a sample in its space group.", "Formation energies here have false steps from one lanthanide to the next. The energy above the hull mostly cancels these steps. These calculations overstate the lanthanides' contraction.", "No lower state came from starting with parallel spins.", "In r²SCAN the crystal came out without moments, but a metal with much Er can have a lower state with weak 5d moments, as the element has. Its formation energy, and any height above the hull, would then be slightly too high."]}, "run_times": {"relaxation_and_ground_state": ["Our DFT code, r²SCAN single point, 4 runs (2 atoms): from 6 s (256 k-points, spin-polarised) to 7 s (1,372 k-points, spin-polarised, light settings) on 4 vCPUs (AMD EPYC), summing to 25 s.", "Our DFT code, r²SCAN relaxation, 2 runs (2 atoms): 9 s (2,048 k-points, 5 steps) and 13 s (4,394 k-points, 4 steps) on 4 vCPUs (AMD EPYC).", "Our DFT code, r²SCAN single point with band energies (2 atoms, 11×11×11 k-mesh, bands at 176 k-points): 7 s on 4 vCPUs (AMD EPYC)."]}}